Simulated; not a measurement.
{"formula": "Ba3Ti2O6", "space_group": "I4/mmm", "property": "band gap", "method": {"name": "HSE06, without phonons or spin–orbit coupling", "program": "dft", "known_error": "In our tests HSE06 left no gap in two magnets that are measured to have one of about 1 eV or more."}, "notes": ["The calculation keeps the crystal's symmetry, so it could miss a gap that needs orbitals or charges to order, or atoms to pair.", "The remaining notes are on the crystal's structure and ground state.", "r²SCAN+U can choose the wrong magnetic order, or give one to a crystal that really has none.", "A U can give moments to a compound with one d electron that really has none, as it does the metal SrVO₃, and VO₂, whose ions really pair."], "caution": "Some of these results are doubtful; see the notes after them.", "values": {"band_gap_eV": 0.0, "sizes_of_the_largest_moments_within_atomic_spheres_μB": {"Ti": 0.29}}, "structure": {"cell": {"a": 4.019, "c": 21.571}, "sites": [["Ba", "2a", 0, 0, 0], ["Ba", "4e", 0, 0, 0.1819], ["Ti", "4e", 0, 0, 0.3992], ["O", "4e", 0, 0, 0.3107], ["O", "8g", 0, 0.5, 0.0922]], "relaxed_in": "r²SCAN+U (U = 1.4 eV on Ti)", "starting_structure": "a calculated one from the Alexandria database"}, "ground_state": {"method": "r²SCAN+U", "program": "dft", "energy_above_hull_meV_per_atom": 58, "band_gap_eV": 0.0, "magnetic_order": "ferromagnetic", "kind_of_order_is_decided_in_this_method": false}, "notes_on_the_results": {"notes": ["Neither spin has a gap at the Fermi level in HSE06.", "HSE06's state is the lower of two that were found with the d or f orbitals filled differently, by 2 meV per atom.", "The remaining notes are on the crystal's structure and ground state.", "The lowest calculated mixture of competing phases rests on the fitted energy of Ti, with which that metal's compounds are usually off by 0.1 eV for each of its atoms, and seldom by over 0.3. Alloys and other metal-rich compounds of Ti are left out in r²SCAN+U, and one of them might lower the mixture.", "The magnetic order is undecided, since the lowest states are too close to rank with confidence.", "The crystal comes out as a metal with its U, which suits insulators: a U favours moments, and an order of charges or orbitals that would open a gap can be missed."]}, "run_times": {"this_property": ["HSE06 single point with band energies, 2 runs (11 atoms, 147 k-points, bands at 8 k-points, spin-polarised): 61 s to 1.7 min each on 16 vCPUs (AMD EPYC).", "PBEsol+U single point, 2 runs (11 atoms, 25 k-points, spin-polarised): 6 to 7 s each on 4 vCPUs (AMD EPYC).", "PBEsol+U search for the lowest filling of the orbitals (11 atoms, 25 k-points, spin-polarised, light settings): 3.3 min on 4 vCPUs (AMD EPYC).", "Together these used 58 vCPU-minutes."]}}